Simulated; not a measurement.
{"formula": "Sc5AsS4", "space_group": "Immm", "property": "surface energy and work function", "of": {"face": "(0 0 1)", "terminations": ["half a plane of ScS, with ScS at 1.82 Å, ScS at 3.67 Å and ScAs at 5.56 Å beneath it as cut", "half a plane of ScS, with ScS at 1.84 Å and ScAs at 3.74 Å beneath it as cut"]}, "method": {"name": "r²SCAN on a slab", "program": "dft", "known_error": "In our r²SCAN tests, work functions were 0.2 eV too low on average and up to 0.7 (37 faces of 16 crystals), and five elements' mean surface energies within 21% of measurement; compounds' are untested."}, "notes": ["The surface stress is rough: in our test on one face of a metal, it went from 0.8 to 1.9 N/m with the mesh and the thickness.", "The cut leaves half of one plane on each side, and a face that ends in a whole plane can have very different values.", "The cut breaks 20.4 Sc–S (2.61 to 2.62 Å) and 7.6 Sc–Sc (3.67 Å) bonds per nm², for the two new faces together.", "The slab's two sides differ, so its energy and stress are their means, and any pair of numbers is in the order of the terminations.", "The slab is bare and stoichiometric. A learned potential (PET-OMat) chose its cut and starting positions, from which r²SCAN relaxed it, with its middle held. A reconstruction may have been missed, and no other thickness was tried."], "structure": {"cell": {"a": 3.726, "b": 5.267, "c": 18.601}, "sites": [["Sc", "2a", 0, 0, 0], ["Sc", "4i", 0, 0, 0.2004], ["Sc", "4i", 0, 0, 0.3975], ["As", "2d", 0.5, 0, 0.5], ["S", "4j", 0.5, 0, 0.1011], ["S", "4j", 0.5, 0, 0.2984]], "relaxed_in": "r²SCAN", "starting_structure": "a calculated one from the Alexandria database", "slab": {"atoms": 40, "thickness_A": 18.6, "surface_cell": {"a": 5.27, "b": 7.45, "gamma": 90.0}}}, "values": {"mean_surface_energy_J_per_m2": 1.01, "work_function_eV": [2.58, 2.54], "mean_tensile_surface_stress_averaged_over_directions_N_per_m": 0.9, "outer_atoms_move_out_from_slab_middle_A": [{"Sc": -0.34, "S": 0.08}, {"Sc": -0.35, "S": 0.05}]}, "ground_state": {"method": "r²SCAN", "program": "dft", "energy_above_hull_meV_per_atom": 13, "magnetic_order": "none"}, "notes_on_the_results": {"notes": ["Another cut of this face gives 1.02 J/m², as the mean of its two sides.", "Another cut of this face gives 1.01 J/m²."]}, "run_times": {"this_property": ["The learned potential PET-OMat, first guess at the structure, which DFT may not use (10 atoms): 13 s on 4 vCPUs (AMD EPYC).", "The learned potential PET-OMat, screening and relaxations of candidate slabs, 3 runs (at most 112 atoms): from 24 s (1 face) to 99 s (14 faces) on 16 vCPUs (Intel Xeon), summing to 2.6 min.", "r²SCAN relaxation in a fixed cell, 6 runs (cell with vacuum): from 30 s (40 atoms, 35 k-points, 6 steps) to 95 s (60 atoms, 20 k-points, 6 steps) on 16 vCPUs (AMD EPYC), summing to 5.3 min.", "r²SCAN single point, 10 runs: from 19 s (10 atoms, 1,375 k-points) to 1.8 min (60 atoms, 48 k-points, cell with vacuum) on 16 vCPUs (AMD EPYC), summing to 9.8 min.", "Together these used 4.7 vCPU-hours.", "These runs were for 6 cuts of its faces together."]}}